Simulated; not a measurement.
{"formula": "Nb3WMo6", "space_group": "P2_1/m", "property": "plasma frequency and Fermi velocity", "method": {"name": "r²SCAN", "program": "The DFT code and BoltzTraP2 26.3.1", "known_error": "In our tests on 28 metals, its plasma frequencies missed the measured ones by 13% in the median and were mostly too high, most of all in the magnets Fe and FeSn, at 1.7 and 2.6 times the measured."}, "caution": "Some of these results are doubtful; see the notes after them.", "values": {"plasma_frequency_eV": null, "rms_fermi_velocity_1e5_m_per_s": null, "resistivity_times_mean_free_path_1e-16_ohm_m2": null}, "structure": {"cell": {"a": 7.826, "b": 4.515, "c": 9.575, "beta": 105.7}, "sites": [["Nb", "2e", 0.0508, 0.25, 0.4001], ["Nb", "2e", 0.2514, 0.25, 0.9981], ["Nb", "2e", 0.8484, 0.25, 0.8005], ["W", "2e", 0.4505, 0.25, 0.5989], ["Mo", "2e", 0.1546, 0.25, 0.6985], ["Mo", "2e", 0.3555, 0.25, 0.3022], ["Mo", "2e", 0.5468, 0.25, 0.8987], ["Mo", "2e", 0.6488, 0.25, 0.2025], ["Mo", "2e", 0.7454, 0.25, 0.4988], ["Mo", "2e", 0.9475, 0.25, 0.1017]], "relaxed_in": "r²SCAN", "starting_structure": "a calculated one from the Alexandria database"}, "ground_state": {"method": "r²SCAN", "program": "dft", "energy_above_hull_meV_per_atom": 11, "magnetic_order": "none"}, "notes_on_the_results": {"notes": ["The sums over the Fermi surface are at 300 K, without spin–orbit coupling. The plasma frequency is Drude's, unscreened. All electrons are taken to have one mean free path λ, which isn't calculated. Correlations that make electrons heavier are left out. The figures below failed a check, so they are only a guide, and aren't given as values.", "The plasma frequency is 6.68 eV at 14° from a, 6.46 along b and 6.31 at 14° from the normal to the ab plane, with a root mean square of 6.49. The root-mean-square velocity is 7.41 × 10⁵ m/s. On their own k-mesh, these sums have 0.48 states per eV and atom at the Fermi level.", "The resistivity times λ is 9.05 × 10⁻¹⁶ Ω m² at 19° from a, 9.46 along b and 9.66 at 19° from the normal to the ab plane, with a harmonic mean of 9.38.", "These figures aren't quite converged: between the two densest k-meshes that were used, the lowest, the middle and the highest plasma frequency differ by 0.32, 0.31 and 0.20 eV, and their root mean square by 4%.", "These figures fail our check of the slopes at some points, where the interpolated ones are about 9% too shallow."]}, "run_times": {"this_property": ["r²SCAN single point with band energies, 31 runs (20 atoms, 140 k-points): from 21 s (bands at 66 k-points) to 1.7 min (bands at 640 k-points) on 16 vCPUs, summing to 33 min.", "BoltzTraP2, band interpolation and Boltzmann transport, 4 runs (20 atoms, 16 bands): from 6 s (66 irreducible k-points) to 14 s (1,280 irreducible k-points) on 4 vCPUs (Intel Xeon), summing to 39 s.", "BoltzTraP2, band interpolation and Boltzmann transport, 2 runs (20 atoms, 16 bands): 47 s (3,556 irreducible k-points) and 4.6 min (9,660 irreducible k-points) on 32 vCPUs (AMD EPYC).", "Together these used 12 vCPU-hours."]}}